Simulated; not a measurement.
{"formula": "CoRh4Ga5", "space_group": "P4/mmm", "property": "orbital make-up of the electronic states", "method": {"name": "r²SCAN, with Löwdin's projections of the states", "program": "our DFT code", "known_error": "In our tests on 61 crystals, our DFT code and VASP agreed within 0.05 eV on a centre and 1 point on a share nine times in ten, but another choice of orbitals often changes a share by 10 to 60% of itself, and typically moves a centre by 0.1 eV, or by 0.3 for an early metal's d and 0.7 for a metal's p."}, "notes": ["Our DFT code projects the states on free atoms' orbitals, made orthogonal by Löwdin's method, and our own script averages over energy, so counts and shares are approximate.", "A shell's centre is the mean energy of the middle 80% of its filled states, over all its element's atoms, and its marks are the means around their 10% and 90% points. Its count includes its share of the bonds, so a formally empty shell has one too.", "Energies are from the Fermi level, and states are counted down to −12 eV, or −17 for Ga 4s and Ga 4p. A shell may have gaps between its marks, so its centre is a mean and needn't be a level. Weight in a distant band can pull a mark far out, and the centre too.", "Densities of states are of both spins, and are converged to about 5%, except beside narrow peaks and in dips. Those at the Fermi level are averaged over about 0.1 eV, so beside a steep edge they take in its tail.", "The rest of the states lies in shells that aren't named, such as most elements' outer s, or in no orbital, as between the atoms. Most metals' empty p shells aren't projected on, so their neighbours' counts and shares take in part of that weight.", "The remaining notes are on the crystal's structure and ground state.", "r²SCAN can give a metal moments that are too large, or that the real one lacks, and can choose the wrong order."], "caution": "The crystal's structure or ground state is in some doubt; see the notes after the results.", "structure": {"cell": {"a": 2.976, "c": 14.918}, "sites": [["Co", "1a", 0, 0, 0], ["Rh", "2g", 0, 0, 0.1959], ["Rh", "2g", 0, 0, 0.3988], ["Ga", "1d", 0.5, 0.5, 0.5], ["Ga", "2h", 0.5, 0.5, 0.0909], ["Ga", "2h", 0.5, 0.5, 0.2956]], "relaxed_in": "r²SCAN", "starting_structure": "a calculated one from the Alexandria database"}, "values": {"filled_shells": {"Co 3d": {"electrons_per_atom": 7.9, "centre_eV": -2.02, "lower_mark_eV": -4.1, "upper_mark_eV": -0.9}, "Rh 4d": {"electrons_per_atom": 8.4, "centre_eV": -3.15, "lower_mark_eV": -5.7, "upper_mark_eV": -1.5}, "Ga 4s": {"electrons_per_atom": 1.0, "centre_eV": -8.13, "lower_mark_eV": -10.5, "upper_mark_eV": -4.7}, "Ga 4p": {"electrons_per_atom": 2.1, "centre_eV": -4.79, "lower_mark_eV": -8.9, "upper_mark_eV": -1.6}}, "states_at_the_fermi_level_per_eV_per_atom": 0.27, "mean_states_per_eV_per_atom_in_ranges_from_the_fermi_level": {"−1.5 to 0 eV": 0.48, "−0.3 to 0 eV": 0.3, "0 to 0.3 eV": 0.27, "0 to 1.5 eV": 0.43}, "shares_at_the_fermi_level_percent": {"Rh 4d": 46, "Ga 4p": 22, "Co 3d": 18, "Ga 4s": 8, "the rest": 6}, "states_at_the_fermi_level_per_eV_per_atom_of_its_element": {"Co 3d": 0.48, "Rh 4d": 0.31, "Ga 4s": 0.042, "Ga 4p": 0.12}}, "ground_state": {"method": "r²SCAN", "program": "our DFT code", "energy_above_hull_meV_per_atom": 0, "magnetic_order": "ferromagnetic", "kind_of_order_is_decided_in_this_method": false}, "notes_on_the_results": {"notes": ["Within 1.5 eV of the Fermi level the density of states, per eV and atom and averaged over about 0.1 eV, is highest (0.99) at the lower end of that range. Within 1.5 eV of the Fermi level it is lowest (0.22) at −0.50 eV.", "The remaining notes are on the crystal's structure and ground state.", "The magnetic order is undecided, since the lowest states are too close to rank with confidence."]}, "run_times": {"this_property": ["Our DFT code, r²SCAN single point with density of states (10 atoms, 432 k-points, 2,420-point k-mesh for the density of states, spin-polarised): 51 s on 16 vCPUs (AMD EPYC)."]}}